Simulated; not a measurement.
{"material": "amorphous Ti₆₃Si₂₄La₁₃ oxide", "nominal_atomic_percent": {"La": 4.43, "O": 65.93, "Si": 8.18, "Ti": 21.47}, "how_its_cells_were_made": "The learned potential PET-MAD-S 1.6 cooled 6 melts of about 98 atoms (starting temperature 3300 to 3900 K) at 73 to 87 K/ps, with its pressure corrected to DFT's, to 45% of their starting temperature, and then to 300 K in a few ps. VASP, in r²SCAN+rVV10 without spin, then relaxed each glass's atoms and volume at 0 K. Springs kept the hot anions from pairing. So fast a quench leaves more disorder than a real glass has, and the composition may really crystallise or unmix.", "cell": "Number 1 of 6. One cell's values scatter about the glass's.", "atoms_in_the_cell": {"La": 4, "O": 64, "Si": 8, "Ti": 21}, "structure": {"method": "A learned potential's quench, last relaxed in r²SCAN+rVV10 by our DFT code.", "cubic_cell_side_angstrom": 10.611, "positions_angstrom": {"La": [[9.78, 7.72, 2.12], [4.73, 5.02, 9.97], [2.62, 8.56, 9.46], [10.08, 1.39, 0.51]], "O": [[7.18, 9.28, 6.3], [6.81, 7.8, 3.95], [4.81, 3.42, 1.09], [7.91, 0.32, 2.61], [6.77, 5.99, 10.2], [3.33, 3.77, 7.41], [1.92, 9.8, 7.37], [5.56, 7.57, 6.69], [9.64, 6.17, 5.39], [3.49, 5.94, 5.8], [2.78, 9.45, 2.23], [2.92, 3.05, 10.05], [2.57, 10.25, 4.8], [3.62, 6.72, 8.32], [0.66, 1.59, 9.0], [8.52, 2.4, 9.2], [10.49, 0.22, 5.66], [8.65, 10.16, 10.55], [3.7, 7.09, 0.42], [0.37, 9.62, 9.33], [9.23, 3.64, 4.71], [4.38, 1.8, 5.82], [2.15, 5.13, 0.77], [1.01, 4.04, 8.06], [3.78, 1.29, 2.79], [5.48, 5.13, 7.48], [7.3, 8.22, 1.03], [10.39, 4.05, 10.4], [4.61, 9.78, 6.57], [6.36, 0.85, 0.13], [7.08, 5.46, 5.1], [6.48, 0.48, 8.07], [6.36, 2.31, 3.63], [9.23, 9.05, 4.25], [4.81, 9.58, 9.26], [9.67, 2.47, 6.98], [9.92, 8.34, 6.86], [7.28, 8.36, 8.94], [5.84, 10.48, 4.31], [0.1, 1.8, 3.72], [1.26, 3.97, 5.33], [8.22, 0.83, 5.04], [4.12, 8.11, 4.45], [9.2, 7.45, 10.2], [2.7, 6.54, 2.95], [10.45, 10.13, 2.17], [1.14, 6.53, 6.96], [8.93, 4.95, 7.8], [5.43, 2.74, 8.74], [10.59, 5.06, 2.22], [1.61, 1.65, 6.62], [5.33, 9.83, 1.85], [1.3, 2.78, 1.46], [8.82, 2.91, 1.85], [3.63, 0.74, 0.43], [0.94, 7.86, 4.64], [3.47, 1.06, 8.29], [8.06, 5.8, 2.69], [4.92, 4.06, 5.08], [9.08, 10.58, 7.78], [1.17, 7.57, 0.97], [7.11, 3.02, 6.66], [3.35, 3.74, 3.2], [5.39, 5.76, 3.07]], "Si": [[4.53, 6.39, 7.03], [7.04, 0.87, 3.93], [0.8, 4.26, 1.03], [0.13, 7.25, 5.93], [7.53, 7.35, 10.25], [6.82, 6.22, 3.68], [2.45, 6.66, 1.34], [3.9, 10.55, 1.85]], "Ti": [[3.2, 0.29, 6.39], [2.52, 8.68, 3.93], [5.1, 1.03, 9.42], [7.96, 1.69, 7.67], [5.26, 3.36, 6.93], [0.21, 2.4, 5.42], [5.71, 8.8, 5.04], [5.94, 9.26, 7.88], [2.31, 2.52, 8.49], [0.49, 0.29, 7.56], [9.08, 4.2, 2.91], [4.6, 2.51, 4.14], [8.9, 9.63, 5.96], [9.88, 3.69, 8.62], [9.28, 9.13, 9.22], [9.81, 0.17, 3.68], [3.87, 5.33, 3.94], [3.32, 2.61, 1.31], [6.98, 10.1, 1.13], [8.51, 4.8, 5.98], [1.96, 4.89, 6.69]]}}, "density": {"method": "The volume that VASP's r²SCAN+rVV10 gave after the learned potential's quench.", "known_error": "It was 4% from the measured density (root mean square) in 45 oxide glasses and dense films.", "g_per_cm3": 3.9}, "thermal_conductivity": {"method": "Calculated by the harmonic theory of Allen and Feldman, in r²SCAN+rVV10 without spin, by our plane-wave PAW DFT code. That relaxed the cell's atoms again at its volume, to 0.003 eV/Å, and found its force constants by perturbation theory, at 500 eV and Γ. They were interpolated to 4×4×4 wavevectors, with the long-ranged forces of the Born charges. A mode's diffusivity sums its couplings to the others by the heat flux, and we gave that sum's delta function a Gaussian's standard deviation of 1.3 meV, which is four spacings of the lower half of the modes. The modes have Bose–Einstein statistics, and the structure is frozen at every temperature. Anharmonicity, the long free paths of sound waves, any electrons' heat and a film's interfaces are left out.", "known_error": "It usually reads low, and it failed its check on films. For about 55 bulk oxide glasses at room temperature, it gave a median 0.8 of the measured value, and 0.65 to 1.1 for eight in ten. About a quarter of those were measured as diffusivities, which we multiplied by our own heat capacities. For 19 oxide and nitride films the median was 0.8 too, but that range was 0.5 to 1.6, and it predicted the changes between one laboratory's films no better than assuming none. In–Zn and In–Ga–Zn oxides read 0.45 to 0.75, and no oxide of Hf or Zr could be checked. Other temperatures are nearly unchecked, and the cold values can be much lower still, as Si₃N₄'s was at 100 K.", "at_300_k_w_per_m_k": 0.878, "along_x_y_and_z_at_300_k_w_per_m_k": [0.924, 0.871, 0.84], "by_temperature_w_per_m_k": {"100 K": 0.409, "150 K": 0.586, "200 K": 0.715, "250 K": 0.809, "300 K": 0.878, "400 K": 0.969, "500 K": 1.02, "600 K": 1.06}}, "dielectric_response": {"method": "Perturbation theory in r²SCAN+rVV10 by our DFT code, on a shifted 2×2×2 mesh, with the ions' part from the harmonic modes at Γ. One soft mode can dominate that part in a cell.", "known_error": "These weren't themselves checked against measurements. In 356 oxide cells both constants were a median 2% above those of a method in VASP, whose static constant erred by about 25% against measured oxides. That one was 1.6 to 1.8 times too high for five of nine films with much La or Zr, and only 0.4 to 0.6 of the four highest measured constants, those of Nb₂O₅, SrTa₂O₆, LaLuO₃ and a bismuth borate.", "electronic_dielectric_constant": 4.29, "static_dielectric_constant": 19.1, "mean_born_charges_e": {"La": 4.53, "O": -2.3, "Si": 3.75, "Ti": 4.71}}, "run_times": ["r²SCAN+rVV10 relaxation, perturbation theory with a field and Allen–Feldman sums in our DFT code (97 atoms): 459 s on 16 vCPUs (AMD EPYC)."]}